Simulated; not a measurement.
{"formula": "CaSc4Pd5", "space_group": "P4/mmm", "property": "surface energy and work function", "of": {"face": "(0 0 1)", "termination": "half a plane of Ca, with Pd at 2.09 Å beneath it as cut"}, "method": {"name": "r²SCAN on a slab", "program": "dft", "known_error": "In our r²SCAN tests, work functions were 0.2 eV too low on average and up to 0.7 (37 faces of 16 crystals), and five elements' mean surface energies within 21% of measurement; compounds' are untested."}, "notes": ["The surface stress is rough: in our test on one face of a metal, it went from 0.8 to 1.9 N/m with the mesh and the thickness.", "The cut leaves half of one plane on each side, and a face that ends in a whole plane can have very different values.", "The cut breaks 36.2 Ca–Pd (3.15 Å), 18.1 Ca–Ca (3.33 Å) and 9.0 Ca–Sc (3.53 Å) bonds per nm², for the two new faces together.", "The slab is bare and stoichiometric. A learned potential (PET-OMat) chose its cut and starting positions, from which r²SCAN relaxed it. A reconstruction may have been missed, and no other thickness was tried."], "caution": "Some of these results are doubtful; see the notes after them.", "structure": {"cell": {"a": 3.326, "c": 16.846}, "sites": [["Ca", "1a", 0, 0, 0], ["Sc", "2g", 0, 0, 0.2096], ["Sc", "2g", 0, 0, 0.4036], ["Pd", "1d", 0.5, 0.5, 0.5], ["Pd", "2h", 0.5, 0.5, 0.1242], ["Pd", "2h", 0.5, 0.5, 0.3108]], "relaxed_in": "r²SCAN", "starting_structure": "a calculated one from the Alexandria database", "slab": {"atoms": 20, "thickness_A": 16.8, "surface_cell": {"a": 4.7, "b": 4.7, "gamma": 90.0}}}, "values": {"surface_energy_J_per_m2": 0.99, "work_function_eV": 2.25, "tensile_surface_stress_averaged_over_directions_N_per_m": 1.5, "outer_atoms_move_out_from_slab_middle_A": {"Ca": -0.28}}, "ground_state": {"method": "r²SCAN", "program": "dft", "energy_above_hull_meV_per_atom": 0, "magnetic_order": "none"}, "notes_on_the_results": {"notes": ["Those differ slightly, which adds to the error of any difference between the runs, and can by itself fail a check."]}, "run_times": {"this_property": ["The learned potential PET-OMat, first guess at the structure, which DFT may not use (10 atoms): 9 s on 4 vCPUs (AMD EPYC).", "The learned potential PET-OMat, screening and relaxations of candidate slabs, 3 runs (at most 112 atoms): from 28 s (1 face) to 2.9 min (15 faces) on 16 vCPUs, summing to 4.4 min.", "r²SCAN relaxation in a fixed cell, 4 runs (cell with vacuum, 4 steps): from 23 s (20 atoms, 64 k-points) to 4.8 min (80 atoms, 18 k-points) on 16 vCPUs (Intel Xeon), summing to 8.1 min.", "r²SCAN single point (20 atoms, 144 k-points, cell with vacuum): 41 s on 16 vCPUs (Intel Xeon).", "r²SCAN single point, 7 runs: from 29 s (20 atoms, 576 k-points) to 4.3 min (80 atoms, 36 k-points, cell with vacuum) on 16 vCPUs, summing to 12 min.", "Together these used 6.8 vCPU-hours.", "These runs were for 4 cuts of its faces together."]}}